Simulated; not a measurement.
{"material": "amorphous Mg₁O₀.₈₆N₀.₁ on GaAs", "family": "amorphous insulators on silicon, germanium and other cubic channels", "design": {"channel": "GaAs", "host": "Mg", "guest": null, "share": 0.4, "nitrogen": 0.1}, "what": "one periodic stack of amorphous Mg₁O₀.₈₆N₀.₁ and GaAs(001), with two interfaces", "formula": "Ga48Mg88As40N10O85", "method": "A stack is periodic, with two abrupt interfaces on GaAs(001), and has no native oxide, interlayer, hydrogen or fixed charge. Both of the channel's faces end in Ga. The insulator has just enough extra anions to take the electrons of the faces' cut bonds. The insulator was melted and quenched between the faces by the learned potential PET-MAD, with every mass set to 25 u, under restraints that keep the channel whole, its back bonds free of anions, the anions apart and the film unpolarised. Then r²SCAN relaxed it for up to about eight steps at one k-point, with the channel's inner planes held, and lined up the two sides by the potentials at their atoms. The insulator's edges are medians over 6 cells of the glass alone, which PET-MAD quenched and r²SCAN relaxed. They are from PBE0 with 1/ε∞ of exact exchange, in one snapshot of PET-MAD's zero-point and 300 K vibrations. The channel's edges are HSE06's at r²SCAN's lattice, with the valence edge raised as spin–orbit coupling raises r²SCAN's. The code is our DFT code, but for the channel's lattice and spin–orbit shift and the glass's ε∞, which are VASP's.", "check_against_measurements": {"summary": "This method failed its check, against internal photoemission from one group on 12 channels and photoemission from seven groups on silicon. Between channels, a change in the insulator's conduction edge over the channel's valence edge was 0.68 eV off (root mean square), where 0.5 was allowed and predicting no change gives 0.70. A change of insulator was 0.69 eV off for electrons, against 0.64, and 0.87 for holes, against 0.92. Without silica, both were about twice as far off as predicting no change. Against internal photoemission, the conduction edges of insulators other than silica lay 0.5 eV too low on silicon, on average, and 0.5 eV too high on germanium. Barriers for holes were 0.7 eV too high on average, and Al₂O₃'s and HfO₂'s on silicon 0.9 to 2.3 eV too high. Nine of the alloy channels weren't compared, SiGe among them. The channel's gap, which the barrier for electrons subtracts, is unchecked, as are the density, the permittivity and the bonds.", "properties": {}}, "caveats": ["The potential feels no long-range field, and it sets where the ions near the interface end up, and so the interface's dipole. Melting eight pairs again in r²SCAN moved their mean barriers by up to 0.7 eV, and the standard errors leave that out.", "A stack has a gap if r²SCAN gives it over 0.3 eV at its one k-point. The others are averaged in, and the mean is unsound if they are the majority.", "By our own rule, a cell is partly crystallised if its cations' strongest Bragg peak is over half a perfect crystal's. Glassy ones have 0.15 to 0.4 of it, and some lie between.", "The hybrid's gaps of these glasses can miss those of real films by about 2 eV either way. Silica's is 9.9 eV against a measured 8.9 (Afanas'ev and Stesmans, 2000)."], "this_stack": {"electron_barrier_ev": 0.901, "hole_barrier_ev": 2.053, "r2scan_gap_at_one_k_point_ev": 1.731}, "mean_of_all_stacks": {"electron_barrier_ev": 1.201, "hole_barrier_ev": 1.752, "percent_with_a_gap": 90.0}, "partly_crystallised": false, "strongest_bragg_peak_of_the_cations": 0.165, "mean_atom_of_the_channel_faces": {"bonds_to_insulator_anions": 1.938, "bonds_to_insulator_cations": 0.688, "bonds_along_the_face": 0.0, "share_with_under_four_bonds": 0.062}, "largest_force_left_ev_angstrom": 0.079, "quench_ps": 13.8, "structure_from_learned_potential": {"lattice_angstrom": [[11.336, 0.0, 0.0], [0.0, 11.336, 0.0], [0.0, 0.0, 33.587]], "sites_fractional": [["Ga", 0.0162, 0.9678, 0.426], ["Ga", 0.2824, 0.2893, 0.4295], ["Ga", 0.0342, 0.5629, 0.4191], ["Ga", 0.2568, 0.7599, 0.4124], ["Ga", 0.4639, 0.971, 0.4206], ["Ga", 0.7565, 0.2734, 0.4336], ["Ga", 0.5006, 0.4864, 0.4218], ["Ga", 0.7664, 0.7787, 0.4163], ["As", 0.1275, 0.386, 0.387], ["As", 0.367, 0.1315, 0.3821], ["As", 0.1275, 0.8787, 0.3727], ["As", 0.387, 0.623, 0.3791], ["As", 0.6287, 0.3655, 0.3807], ["As", 0.8847, 0.1334, 0.3906], ["As", 0.6185, 0.8832, 0.3794], ["As", 0.8714, 0.6293, 0.3768], ["Ga", 0.999, 0.2525, 0.3419], ["Ga", 0.2522, 0.0079, 0.3357], ["Ga", 0.9994, 0.7512, 0.3348], ["Ga", 0.2533, 0.5015, 0.3388], ["Ga", 0.5005, 0.2469, 0.338], ["Ga", 0.7566, 0.0139, 0.3411], ["Ga", 0.5026, 0.7502, 0.3365], ["Ga", 0.7466, 0.4952, 0.3373], ["As", 0.125, 0.125, 0.2953], ["As", 0.375, 0.375, 0.2953], ["As", 0.125, 0.625, 0.2953], ["As", 0.375, 0.875, 0.2953], ["As", 0.625, 0.125, 0.2953], ["As", 0.875, 0.375, 0.2953], ["As", 0.625, 0.625, 0.2953], ["As", 0.875, 0.875, 0.2953], ["Ga", 0.0, 0.0, 0.2531], ["Ga", 0.25, 0.25, 0.2531], ["Ga", 0.0, 0.5, 0.2531], ["Ga", 0.25, 0.75, 0.2531], ["Ga", 0.5, 0.0, 0.2531], ["Ga", 0.75, 0.25, 0.2531], ["Ga", 0.5, 0.5, 0.2531], ["Ga", 0.75, 0.75, 0.2531], ["As", 0.125, 0.375, 0.211], ["As", 0.375, 0.125, 0.211], ["As", 0.125, 0.875, 0.211], ["As", 0.375, 0.625, 0.211], ["As", 0.625, 0.375, 0.211], ["As", 0.875, 0.125, 0.211], ["As", 0.625, 0.875, 0.211], ["As", 0.875, 0.625, 0.211], ["Ga", 0.0, 0.25, 0.1688], ["Ga", 0.25, 0.0, 0.1688], ["Ga", 0.0, 0.75, 0.1688], ["Ga", 0.25, 0.5, 0.1688], ["Ga", 0.5, 0.25, 0.1688], ["Ga", 0.75, 0.0, 0.1688], ["Ga", 0.5, 0.75, 0.1688], ["Ga", 0.75, 0.5, 0.1688], ["As", 0.125, 0.125, 0.1266], ["As", 0.375, 0.375, 0.1266], ["As", 0.125, 0.625, 0.1266], ["As", 0.375, 0.875, 0.1266], ["As", 0.625, 0.125, 0.1266], ["As", 0.875, 0.375, 0.1266], ["As", 0.625, 0.625, 0.1266], ["As", 0.875, 0.875, 0.1266], ["Ga", 0.0062, 0.9951, 0.082], ["Ga", 0.2484, 0.2474, 0.0854], ["Ga", 0.9941, 0.5035, 0.0841], ["Ga", 0.2497, 0.7494, 0.0819], ["Ga", 0.4984, 0.0004, 0.083], ["Ga", 0.7526, 0.247, 0.084], ["Ga", 0.4944, 0.5072, 0.085], ["Ga", 0.7519, 0.7476, 0.0832], ["As", 0.1186, 0.3722, 0.043], ["As", 0.3651, 0.121, 0.0417], ["As", 0.1221, 0.8641, 0.0355], ["As", 0.386, 0.6398, 0.039], ["As", 0.6157, 0.3711, 0.0468], ["As", 0.8856, 0.1273, 0.0393], ["As", 0.6304, 0.8748, 0.0383], ["As", 0.8679, 0.6182, 0.0393], ["Ga", 0.0221, 0.2414, 0.9941], ["Ga", 0.2328, 0.0139, 0.9954], ["Ga", 0.9965, 0.7255, 0.991], ["Ga", 0.2862, 0.4671, 0.015], ["Ga", 0.4722, 0.2711, 0.0046], ["Ga", 0.7909, 0.97, 0.9999], ["Ga", 0.5636, 0.7529, 0.9811], ["Ga", 0.7092, 0.507, 0.0017], ["Mg", 0.6598, 0.3943, 0.5029], ["Mg", 0.588, 0.6564, 0.8185], ["O", 0.3863, 0.3987, 0.4506], ["Mg", 0.4003, 0.0393, 0.5621], ["N", 0.0492, 0.6269, 0.9486], ["O", 0.0288, 0.5724, 0.6884], ["O", 0.5412, 0.1971, 0.9596], ["O", 0.4337, 0.6073, 0.5321], ["Mg", 0.1426, 0.9664, 0.862], ["Mg", 0.0902, 0.4066, 0.6763], ["Mg", 0.2643, 0.6275, 0.5631], ["O", 0.2101, 0.8197, 0.6771], ["O", 0.0358, 0.736, 0.7517], ["O", 0.9562, 0.2992, 0.6839], ["N", 0.4299, 0.9479, 0.613], ["Mg", 0.4228, 0.2946, 0.9261], ["O", 0.8799, 0.8143, 0.6045], ["O", 0.3303, 0.6609, 0.9295], ["O", 0.5034, 0.3473, 0.5248], ["Mg", 0.8865, 0.99, 0.8508], ["Mg", 0.2652, 0.2601, 0.849], ["N", 0.7275, 0.2847, 0.8912], ["Mg", 0.1056, 0.9423, 0.7029], ["Mg", 0.0884, 0.4688, 0.5844], ["O", 0.2512, 0.211, 0.4786], ["O", 0.1075, 0.4664, 0.7833], ["O", 0.7407, 0.0484, 0.8252], ["O", 0.3486, 0.8622, 0.4445], ["Mg", 0.4996, 0.2657, 0.7847], ["O", 0.6694, 0.2213, 0.4773], ["O", 0.7351, 0.13, 0.7251], ["Mg", 0.1364, 0.9001, 0.5335], ["O", 0.9376, 0.8999, 0.6903], ["O", 0.1119, 0.6386, 0.5971], ["O", 0.147, 0.6686, 0.4382], ["Mg", 0.3793, 0.456, 0.5101], ["O", 0.2955, 0.1924, 0.9017], ["O", 0.1849, 0.0661, 0.741], ["O", 0.8418, 0.4337, 0.743], ["Mg", 0.8082, 0.4851, 0.5677], ["Mg", 0.554, 0.5417, 0.5695], ["O", 0.7626, 0.9829, 0.5199], ["Mg", 0.3183, 0.1791, 0.7081], ["Mg", 0.3226, 0.0327, 0.7845], ["O", 0.2473, 0.4403, 0.5525], ["Mg", 0.3255, 0.4234, 0.6884], ["N", 0.5793, 0.8322, 0.9316], ["Mg", 0.4488, 0.6003, 0.729], ["Mg", 0.6474, 0.9027, 0.8779], ["Mg", 0.9715, 0.6974, 0.5729], ["Mg", 0.2649, 0.8629, 0.6208], ["Mg", 0.0794, 0.0832, 0.7906], ["Mg", 0.1205, 0.5915, 0.7424], ["N", 0.931, 0.3943, 0.8433], ["Mg", 0.2732, 0.339, 0.6113], ["Mg", 0.3875, 0.485, 0.857], ["O", 0.6916, 0.5504, 0.5319], ["Mg", 0.1949, 0.2764, 0.5396], ["Mg", 0.7854, 0.16, 0.7813], ["O", 0.5437, 0.0471, 0.8886], ["O", 0.0282, 0.277, 0.5137], ["O", 0.5539, 0.1133, 0.5432], ["O", 0.3667, 0.3516, 0.8118], ["O", 0.5922, 0.675, 0.615], ["O", 0.2159, 0.1032, 0.8267], ["O", 0.989, 0.0999, 0.8891], ["Mg", 0.5009, 0.2024, 0.4917], ["O", 0.5902, 0.6132, 0.7605], ["Mg", 0.0778, 0.1669, 0.4753], ["N", 0.3745, 0.3885, 0.9774], ["O", 0.9691, 0.813, 0.5267], ["Mg", 0.7056, 0.0591, 0.6221], ["O", 0.8218, 0.5978, 0.9078], ["Mg", 0.9758, 0.196, 0.6391], ["O", 0.4943, 0.4415, 0.9025], ["O", 0.9613, 0.1947, 0.7679], ["O", 0.5938, 0.1882, 0.6284], ["O", 0.6707, 0.298, 0.7943], ["Mg", 0.925, 0.4847, 0.9436], ["Mg", 0.861, 0.5652, 0.8521], ["O", 0.7702, 0.6695, 0.6879], ["N", 0.8727, 0.0913, 0.6002], ["Mg", 0.8741, 0.9388, 0.563], ["O", 0.0218, 0.9414, 0.8189], ["Mg", 0.4507, 0.5376, 0.9507], ["O", 0.813, 0.3964, 0.466], ["O", 0.1167, 0.117, 0.975], ["O", 0.4765, 0.0435, 0.4691], ["Mg", 0.1625, 0.6425, 0.6514], ["O", 0.7774, 0.3075, 0.5574], ["Mg", 0.7451, 0.7633, 0.6365], ["Mg", 0.8552, 0.4999, 0.6842], ["O", 0.4274, 0.027, 0.6959], ["Mg", 0.5896, 0.9689, 0.5095], ["Mg", 0.8022, 0.2864, 0.7122], ["Mg", 0.9366, 0.7289, 0.7051], ["O", 0.6986, 0.374, 0.6776], ["O", 0.3244, 0.1909, 0.5793], ["O", 0.6875, 0.9217, 0.6562], ["Mg", 0.2569, 0.4023, 0.7672], ["Mg", 0.6106, 0.9544, 0.7949], ["Mg", 0.7249, 0.154, 0.5308], ["Mg", 0.9603, 0.3726, 0.7825], ["O", 0.4711, 0.262, 0.7267], ["O", 0.9611, 0.524, 0.5484], ["O", 0.2203, 0.4493, 0.8749], ["O", 0.8237, 0.8671, 0.8885], ["Mg", 0.7166, 0.2368, 0.9489], ["O", 0.0061, 0.3106, 0.9418], ["O", 0.775, 0.4047, 0.9636], ["Mg", 0.7192, 0.3261, 0.619], ["O", 0.6611, 0.9011, 0.7427], ["Mg", 0.3717, 0.0286, 0.8993], ["Mg", 0.557, 0.0988, 0.7293], ["N", 0.0983, 0.997, 0.4722], ["O", 0.961, 0.5751, 0.4685], ["Mg", 0.1711, 0.1114, 0.6086], ["N", 0.6196, 0.6023, 0.9664], ["Mg", 0.4439, 0.6516, 0.6487], ["Mg", 0.9429, 0.2371, 0.5639], ["Mg", 0.514, 0.2655, 0.5765], ["Mg", 0.6447, 0.5255, 0.6487], ["Mg", 0.931, 0.9637, 0.9277], ["O", 0.2906, 0.5415, 0.7329], ["Mg", 0.3894, 0.8048, 0.8232], ["O", 0.1996, 0.314, 0.7167], ["O", 0.1258, 0.9473, 0.5932], ["Mg", 0.9785, 0.9449, 0.6328], ["O", 0.8766, 0.8444, 0.9711], ["Mg", 0.9122, 0.2669, 0.8877], ["O", 0.2211, 0.474, 0.6453], ["O", 0.3645, 0.265, 0.6564], ["Mg", 0.6471, 0.1553, 0.8615], ["O", 0.0769, 0.8725, 0.9077], ["Mg", 0.6753, 0.4661, 0.9153], ["Mg", 0.0236, 0.7765, 0.805], ["Mg", 0.9566, 0.4277, 0.4994], ["O", 0.431, 0.6468, 0.8444], ["Mg", 0.7792, 0.5687, 0.4672], ["Mg", 0.5837, 0.0222, 0.9455], ["Mg", 0.0676, 0.1929, 0.717], ["Mg", 0.4369, 0.1113, 0.6398], ["O", 0.0077, 0.658, 0.8464], ["Mg", 0.2323, 0.8183, 0.927], ["O", 0.3424, 0.7093, 0.6079], ["Mg", 0.6437, 0.7404, 0.7242], ["Mg", 0.1966, 0.5507, 0.9234], ["O", 0.0881, 0.0828, 0.6636], ["Mg", 0.2808, 0.0257, 0.4739], ["Mg", 0.0851, 0.4931, 0.8404], ["O", 0.2074, 0.7363, 0.5213], ["O", 0.4813, 0.5075, 0.6789], ["Mg", 0.5867, 0.6681, 0.5018], ["O", 0.3003, 0.9595, 0.5258], ["O", 0.8067, 0.4926, 0.6243], ["O", 0.3083, 0.9598, 0.9508], ["N", 0.0909, 0.2796, 0.5986], ["Mg", 0.9819, 0.7274, 0.8998], ["Mg", 0.7495, 0.7426, 0.9313], ["O", 0.5983, 0.5332, 0.4615], ["O", 0.3364, 0.8652, 0.7738], ["O", 0.5247, 0.8203, 0.5253], ["Mg", 0.4854, 0.7936, 0.583], ["O", 0.3145, 0.8773, 0.8727], ["O", 0.7286, 0.7364, 0.4692], ["Mg", 0.5189, 0.903, 0.6645], ["Mg", 0.1266, 0.1822, 0.9218], ["Mg", 0.7486, 0.3698, 0.8402], ["Mg", 0.4444, 0.7463, 0.8958], ["Mg", 0.3586, 0.8046, 0.5053], ["Mg", 0.0691, 0.6977, 0.4907], ["O", 0.7086, 0.5363, 0.8277], ["Mg", 0.5327, 0.3246, 0.6724], ["O", 0.4764, 0.7558, 0.696], ["O", 0.4937, 0.0873, 0.7857], ["O", 0.5711, 0.8286, 0.8319], ["Mg", 0.7786, 0.9665, 0.7061], ["O", 0.7574, 0.0579, 0.9537], ["Mg", 0.3437, 0.8594, 0.7166], ["O", 0.8868, 0.8734, 0.4349], ["Mg", 0.8421, 0.8575, 0.4898], ["Mg", 0.6981, 0.4771, 0.7707], ["O", 0.5659, 0.4127, 0.6066]]}, "structure_after_r2scan": {"lattice_angstrom": [[11.336, 0.0, 0.0], [0.0, 11.336, 0.0], [0.0, 0.0, 33.587]], "sites_fractional": [["Ga", 0.0143, 0.9631, 0.4265], ["Ga", 0.2823, 0.2835, 0.4298], ["Ga", 0.0323, 0.5578, 0.4196], ["Ga", 0.2542, 0.7561, 0.4124], ["Ga", 0.4625, 0.9656, 0.4207], ["Ga", 0.7562, 0.2684, 0.4334], ["Ga", 0.4979, 0.4826, 0.4218], ["Ga", 0.7646, 0.7738, 0.4169], ["As", 0.1277, 0.3829, 0.3872], ["As", 0.3682, 0.1283, 0.3824], ["As", 0.1262, 0.8768, 0.3728], ["As", 0.3862, 0.6212, 0.3794], ["As", 0.6279, 0.3629, 0.3809], ["As", 0.8852, 0.1313, 0.3906], ["As", 0.6179, 0.8798, 0.3797], ["As", 0.8711, 0.6266, 0.377], ["Ga", 0.9992, 0.2518, 0.3419], ["Ga", 0.2513, 0.0068, 0.3359], ["Ga", 0.9981, 0.7498, 0.3351], ["Ga", 0.2524, 0.5001, 0.3389], ["Ga", 0.4998, 0.2458, 0.338], ["Ga", 0.7557, 0.0116, 0.3413], ["Ga", 0.5017, 0.7488, 0.3365], ["Ga", 0.7454, 0.4938, 0.3375], ["As", 0.125, 0.125, 0.2953], ["As", 0.375, 0.375, 0.2953], ["As", 0.125, 0.625, 0.2953], ["As", 0.375, 0.875, 0.2953], ["As", 0.625, 0.125, 0.2953], ["As", 0.875, 0.375, 0.2953], ["As", 0.625, 0.625, 0.2953], ["As", 0.875, 0.875, 0.2953], ["Ga", 0.0, 0.0, 0.2531], ["Ga", 0.25, 0.25, 0.2531], ["Ga", 0.0, 0.5, 0.2531], ["Ga", 0.25, 0.75, 0.2531], ["Ga", 0.5, 0.0, 0.2531], ["Ga", 0.75, 0.25, 0.2531], ["Ga", 0.5, 0.5, 0.2531], ["Ga", 0.75, 0.75, 0.2531], ["As", 0.125, 0.375, 0.211], ["As", 0.375, 0.125, 0.211], ["As", 0.125, 0.875, 0.211], ["As", 0.375, 0.625, 0.211], ["As", 0.625, 0.375, 0.211], ["As", 0.875, 0.125, 0.211], ["As", 0.625, 0.875, 0.211], ["As", 0.875, 0.625, 0.211], ["Ga", 0.0, 0.25, 0.1688], ["Ga", 0.25, 0.0, 0.1688], ["Ga", 0.0, 0.75, 0.1688], ["Ga", 0.25, 0.5, 0.1688], ["Ga", 0.5, 0.25, 0.1688], ["Ga", 0.75, 0.0, 0.1688], ["Ga", 0.5, 0.75, 0.1688], ["Ga", 0.75, 0.5, 0.1688], ["As", 0.125, 0.125, 0.1266], ["As", 0.375, 0.375, 0.1266], ["As", 0.125, 0.625, 0.1266], ["As", 0.375, 0.875, 0.1266], ["As", 0.625, 0.125, 0.1266], ["As", 0.875, 0.375, 0.1266], ["As", 0.625, 0.625, 0.1266], ["As", 0.875, 0.875, 0.1266], ["Ga", 0.0083, 0.9931, 0.0823], ["Ga", 0.2497, 0.2461, 0.0855], ["Ga", 0.9963, 0.5014, 0.0843], ["Ga", 0.2515, 0.7483, 0.0819], ["Ga", 0.501, 0.998, 0.0832], ["Ga", 0.7546, 0.2447, 0.0842], ["Ga", 0.4962, 0.5061, 0.085], ["Ga", 0.7534, 0.7462, 0.0833], ["As", 0.121, 0.3708, 0.0432], ["As", 0.3676, 0.1185, 0.0426], ["As", 0.1235, 0.8614, 0.0362], ["As", 0.3887, 0.6391, 0.0388], ["As", 0.6182, 0.369, 0.0477], ["As", 0.8872, 0.1247, 0.0398], ["As", 0.6312, 0.872, 0.0387], ["As", 0.8698, 0.6151, 0.0399], ["Ga", 0.026, 0.2361, 0.9951], ["Ga", 0.2374, 0.0092, 0.9966], ["Ga", 0.0012, 0.7195, 0.9919], ["Ga", 0.2905, 0.464, 0.0151], ["Ga", 0.4769, 0.2666, 0.0059], ["Ga", 0.7958, 0.9628, 0.0011], ["Ga", 0.5613, 0.745, 0.9828], ["Ga", 0.7143, 0.5016, 0.0024], ["Mg", 0.6544, 0.3893, 0.5005], ["Mg", 0.5929, 0.6476, 0.8194], ["O", 0.3831, 0.3961, 0.4505], ["Mg", 0.4069, 0.0244, 0.5625], ["N", 0.0545, 0.6197, 0.9502], ["O", 0.0337, 0.5666, 0.6911], ["O", 0.5477, 0.1908, 0.9617], ["O", 0.4357, 0.5975, 0.5336], ["Mg", 0.1404, 0.9663, 0.865], ["Mg", 0.0929, 0.4019, 0.6837], ["Mg", 0.2646, 0.6159, 0.5636], ["O", 0.2172, 0.8077, 0.679], ["O", 0.044, 0.7317, 0.7538], ["O", 0.9652, 0.286, 0.6844], ["N", 0.4333, 0.9325, 0.6136], ["Mg", 0.4283, 0.2861, 0.9275], ["O", 0.8814, 0.8016, 0.6053], ["O", 0.3365, 0.6532, 0.9312], ["O", 0.5028, 0.3373, 0.5247], ["Mg", 0.8894, 0.9816, 0.8519], ["Mg", 0.2699, 0.2511, 0.8501], ["N", 0.7343, 0.2775, 0.8926], ["Mg", 0.114, 0.9332, 0.7032], ["Mg", 0.0895, 0.4551, 0.5854], ["O", 0.2498, 0.2042, 0.4785], ["O", 0.1139, 0.4603, 0.7843], ["O", 0.746, 0.0421, 0.8265], ["O", 0.3472, 0.8575, 0.4445], ["Mg", 0.5054, 0.2559, 0.786], ["O", 0.6691, 0.2152, 0.4769], ["O", 0.7396, 0.1207, 0.7258], ["Mg", 0.1377, 0.8886, 0.5349], ["O", 0.945, 0.8926, 0.6914], ["O", 0.1128, 0.625, 0.5976], ["O", 0.1446, 0.6645, 0.4381], ["Mg", 0.3787, 0.4471, 0.5106], ["O", 0.3015, 0.1845, 0.903], ["O", 0.191, 0.0551, 0.7424], ["O", 0.8475, 0.4234, 0.7435], ["Mg", 0.8083, 0.472, 0.5683], ["Mg", 0.556, 0.5288, 0.5694], ["O", 0.7661, 0.9754, 0.5205], ["Mg", 0.3243, 0.1678, 0.7093], ["Mg", 0.328, 0.0229, 0.7861], ["O", 0.2464, 0.4308, 0.5514], ["Mg", 0.3297, 0.4111, 0.6883], ["N", 0.582, 0.8259, 0.9337], ["Mg", 0.4556, 0.5887, 0.7291], ["Mg", 0.6517, 0.8945, 0.8801], ["Mg", 0.9722, 0.684, 0.5737], ["Mg", 0.2687, 0.8494, 0.6226], ["Mg", 0.0847, 0.073, 0.7913], ["Mg", 0.1296, 0.5887, 0.7443], ["N", 0.9373, 0.3874, 0.8446], ["Mg", 0.2705, 0.3191, 0.6136], ["Mg", 0.3928, 0.4757, 0.8582], ["O", 0.6934, 0.54, 0.5316], ["Mg", 0.1894, 0.2696, 0.5384], ["Mg", 0.7901, 0.1517, 0.7818], ["O", 0.55, 0.0409, 0.8905], ["O", 0.0239, 0.2666, 0.5122], ["O", 0.5569, 0.103, 0.5429], ["O", 0.3722, 0.3422, 0.8132], ["O", 0.5945, 0.663, 0.6156], ["O", 0.2204, 0.0948, 0.8281], ["O", 0.998, 0.092, 0.8905], ["Mg", 0.5025, 0.1912, 0.4922], ["O", 0.595, 0.6023, 0.7615], ["Mg", 0.0759, 0.1614, 0.4729], ["N", 0.3796, 0.3825, 0.9785], ["O", 0.9709, 0.8023, 0.5273], ["Mg", 0.7119, 0.047, 0.6236], ["O", 0.8278, 0.5906, 0.9094], ["Mg", 0.9879, 0.1853, 0.639], ["O", 0.5004, 0.4316, 0.9036], ["O", 0.9669, 0.1852, 0.769], ["O", 0.5977, 0.1746, 0.6295], ["O", 0.6762, 0.2899, 0.7956], ["Mg", 0.9304, 0.4779, 0.9449], ["Mg", 0.8673, 0.5578, 0.8535], ["O", 0.7788, 0.664, 0.6904], ["N", 0.8799, 0.0768, 0.6024], ["Mg", 0.8747, 0.9274, 0.5643], ["O", 0.0258, 0.9342, 0.8209], ["Mg", 0.4572, 0.529, 0.9511], ["O", 0.8105, 0.3914, 0.4659], ["O", 0.122, 0.1132, 0.9768], ["O", 0.4792, 0.0338, 0.4695], ["Mg", 0.1679, 0.6284, 0.6513], ["O", 0.7817, 0.2932, 0.5594], ["Mg", 0.7487, 0.7499, 0.6378], ["Mg", 0.8557, 0.4978, 0.6847], ["O", 0.4327, 0.0164, 0.6969], ["Mg", 0.5938, 0.9584, 0.5092], ["Mg", 0.8096, 0.2767, 0.7118], ["Mg", 0.9445, 0.7229, 0.7072], ["O", 0.7027, 0.3621, 0.6776], ["O", 0.3377, 0.1754, 0.5835], ["O", 0.6921, 0.9101, 0.6579], ["Mg", 0.2628, 0.3933, 0.7683], ["Mg", 0.6174, 0.945, 0.7967], ["Mg", 0.7252, 0.1475, 0.5298], ["Mg", 0.9669, 0.3641, 0.7834], ["O", 0.4765, 0.2511, 0.7285], ["O", 0.9613, 0.5103, 0.5493], ["O", 0.2256, 0.4415, 0.8765], ["O", 0.8281, 0.8604, 0.8903], ["Mg", 0.7236, 0.229, 0.9505], ["O", 0.0112, 0.3047, 0.943], ["O", 0.7804, 0.3976, 0.9651], ["Mg", 0.7219, 0.3109, 0.6193], ["O", 0.6741, 0.8884, 0.7459], ["Mg", 0.378, 0.0198, 0.9004], ["Mg", 0.5616, 0.0894, 0.7303], ["N", 0.0961, 0.9899, 0.473], ["O", 0.9615, 0.5675, 0.4695], ["Mg", 0.1762, 0.0932, 0.607], ["N", 0.6239, 0.5967, 0.9675], ["Mg", 0.4499, 0.6433, 0.6501], ["Mg", 0.9456, 0.22, 0.5637], ["Mg", 0.5137, 0.2537, 0.5767], ["Mg", 0.644, 0.5089, 0.6475], ["Mg", 0.9341, 0.9565, 0.9294], ["O", 0.2965, 0.5314, 0.7331], ["Mg", 0.3942, 0.7961, 0.825], ["O", 0.2052, 0.303, 0.7194], ["O", 0.1295, 0.9295, 0.5945], ["Mg", 0.9814, 0.9328, 0.6335], ["O", 0.88, 0.8372, 0.9731], ["Mg", 0.9191, 0.26, 0.8887], ["O", 0.2161, 0.4554, 0.6466], ["O", 0.3691, 0.2551, 0.6585], ["Mg", 0.6529, 0.1482, 0.8628], ["O", 0.0816, 0.8656, 0.9101], ["Mg", 0.6812, 0.455, 0.916], ["Mg", 0.0309, 0.7699, 0.8072], ["Mg", 0.9541, 0.4184, 0.4997], ["O", 0.4365, 0.6373, 0.846], ["Mg", 0.7798, 0.564, 0.4682], ["Mg", 0.5885, 0.0157, 0.9476], ["Mg", 0.0748, 0.1803, 0.7176], ["Mg", 0.4367, 0.1012, 0.6385], ["O", 0.0151, 0.6507, 0.8484], ["Mg", 0.2388, 0.8127, 0.9282], ["O", 0.3416, 0.6928, 0.6102], ["Mg", 0.6504, 0.7313, 0.7257], ["Mg", 0.2016, 0.5452, 0.9242], ["O", 0.1008, 0.073, 0.664], ["Mg", 0.278, 0.0183, 0.4743], ["Mg", 0.0912, 0.4854, 0.8415], ["O", 0.2102, 0.7268, 0.5217], ["O", 0.4849, 0.4959, 0.679], ["Mg", 0.5863, 0.6608, 0.5024], ["O", 0.2993, 0.9535, 0.5263], ["O", 0.8086, 0.4876, 0.625], ["O", 0.3138, 0.9545, 0.9524], ["N", 0.0976, 0.2601, 0.5954], ["Mg", 0.9853, 0.7212, 0.9016], ["Mg", 0.7508, 0.732, 0.934], ["O", 0.596, 0.5282, 0.4617], ["O", 0.343, 0.8557, 0.7754], ["O", 0.5238, 0.8126, 0.5259], ["Mg", 0.4851, 0.7785, 0.5834], ["O", 0.3222, 0.8678, 0.8749], ["O", 0.7285, 0.7316, 0.47], ["Mg", 0.523, 0.8936, 0.6648], ["Mg", 0.1332, 0.1783, 0.9237], ["Mg", 0.7557, 0.3618, 0.8411], ["Mg", 0.4501, 0.739, 0.897], ["Mg", 0.3581, 0.7998, 0.505], ["Mg", 0.0709, 0.6892, 0.4914], ["O", 0.7151, 0.5288, 0.8288], ["Mg", 0.5376, 0.309, 0.6742], ["O", 0.4833, 0.7459, 0.6974], ["O", 0.4993, 0.077, 0.7872], ["O", 0.5767, 0.8196, 0.8341], ["Mg", 0.7846, 0.956, 0.7074], ["O", 0.7642, 0.0505, 0.955], ["Mg", 0.3505, 0.8496, 0.7182], ["O", 0.8839, 0.8704, 0.4348], ["Mg", 0.846, 0.8508, 0.4901], ["Mg", 0.7043, 0.4673, 0.7716], ["O", 0.5714, 0.3993, 0.6058]]}, "definitions": "The barrier for holes is the channel's valence edge less the insulator's, and that for electrons is the insulator's conduction edge less the channel's. By our own rule, the glass's valence edge passes over one filled level for every 20 anions, which in oxides usually puts it 0.2 to 0.7 eV under the highest, and with nitrogen can put it further. Its conduction edge passes over up to as many empty levels that are spread over fewer than ten atoms.", "run_times": ["r²SCAN and HSE06 on the channel's crystal in our DFT code (8 atoms): 46 s on 16 vCPUs (Intel Xeon).", "melt, quench and vibrations of the glass with PET-MAD, 6 runs (133 atoms): 2,557 to 3,021 s each on 4 vCPUs (AMD EPYC).", "r²SCAN relaxation of the glass in our DFT code, 6 runs (133 atoms): 213 to 528 s each on 16 vCPUs (AMD EPYC).", "levels of the glass in our DFT code, once with HSE06 and twice with dielectric-dependent PBE0, 6 runs (133 atoms): 305 to 602 s each on 16 vCPUs (AMD EPYC).", "melt and quench of the insulator on the channel with PET-MAD, 10 runs (271 atoms): 662 to 1,746 s each on 16 vCPUs (AMD EPYC, Intel Xeon).", "r²SCAN relaxation of the stack in our DFT code, 10 runs (271 atoms): 202 to 1,113 s each on 16 vCPUs (AMD EPYC, Intel Xeon)."]}